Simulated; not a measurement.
{"formula": "Pd2ZrAl", "space_group": "Fm-3m", "property": "surface energy and work function", "of": {"face": "(1 0 0)", "terminations": ["2 Pd, with ZrAl at 1.61 Å beneath it as cut", "ZrAl, with 2 Pd at 1.61 Å beneath it as cut"]}, "method": {"name": "r²SCAN on a slab", "program": "dft", "known_error": "In our r²SCAN tests, work functions were 0.2 eV too low on average and up to 0.7 (37 faces of 16 crystals), and five elements' mean surface energies within 21% of measurement; compounds' are untested."}, "notes": ["The surface stress is rough: in our test on one face of a metal, it went from 0.8 to 1.9 N/m with the mesh and the thickness.", "The cut breaks 19.4 Pd–Al (2.78 Å), 19.4 Pd–Zr (2.78 Å), 9.7 Pd–Pd (3.21 Å) and 9.7 Zr–Al (3.21 Å) bonds per nm², for the two new faces together.", "The slab's two sides differ, so its energy and stress are their means, and any pair of numbers is in the order of the terminations.", "The slab is bare and stoichiometric. A learned potential (PET-OMat) chose its cut and starting positions, from which r²SCAN relaxed it, with its middle held. A reconstruction may have been missed, and no other thickness was tried.", "The remaining notes are on the crystal's structure and ground state.", "A real form can lie above another if it is made at high pressure or temperature. DFT can also misrank two forms, as r²SCAN puts rutile above anatase, and hcp Co above bcc."], "caution": "The crystal's structure or ground state is in some doubt; see the notes after the results.", "structure": {"cell": {"a": 6.423}, "sites": [["Pd", "8c", 0.25, 0.25, 0.25], ["Zr", "4a", 0, 0, 0], ["Al", "4b", 0.5, 0.5, 0.5]], "relaxed_in": "r²SCAN", "starting_structure": "a calculated one from the Materials Project", "slab": {"atoms": 20, "thickness_A": 16.1, "surface_cell": {"a": 4.54, "b": 4.54, "gamma": 90.0}}}, "values": {"mean_surface_energy_J_per_m2": 1.88, "work_function_eV": [4.5, 3.71], "mean_tensile_surface_stress_averaged_over_directions_N_per_m": 2.7, "outer_atoms_move_out_from_slab_middle_A": [{"Pd": -0.16}, {"Zr": 0.0, "Al": -0.14}]}, "ground_state": {"method": "r²SCAN", "program": "dft", "energy_above_hull_meV_per_atom": 27, "magnetic_order": "none"}, "notes_on_the_results": {"notes": ["Another cut of this face gives 1.84 J/m².", "The remaining notes are on the crystal's structure and ground state.", "The crystal lies 27 meV per atom above another structure of this formula, one from OQMD in space group P6_3/mmc."]}, "run_times": {"this_property": ["The learned potential PET-OMat, first guess at the structure, which DFT may not use (4 atoms): 10 s on 4 vCPUs (Intel Xeon).", "The learned potential PET-OMat, screening and relaxations of candidate slabs, 3 runs (at most 112 atoms): from 30 s (1 face) to 1.9 min (8 faces) on 16 vCPUs (Intel Xeon), summing to 3.0 min.", "r²SCAN relaxation in a fixed cell, 5 runs (cell with vacuum): from 16 s (20 atoms, 64 k-points, 5 steps) to 81 s (40 atoms, 32 k-points, 9 steps) on 16 vCPUs (AMD EPYC), summing to 3.3 min.", "r²SCAN single point, 4 runs (cell with vacuum): from 20 s (20 atoms, 144 k-points) to 57 s (40 atoms, 72 k-points) on 16 vCPUs (AMD EPYC), summing to 2.7 min.", "r²SCAN single point, 6 runs: from 30 s (4 atoms, 2,592 k-points) to 1.8 min (8 atoms, 1,512 k-points) on 4 vCPUs (AMD EPYC), summing to 6.0 min.", "Together these used 2.8 vCPU-hours.", "These runs were for 5 cuts of its faces together."]}}